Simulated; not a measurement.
{"material": "ZnO with Cd on 8.33% of the cation sites, stress-free", "wanted": "its permittivity, stiffness and piezoelectric constants", "series": ["ZnO with 4 X on cation sites, in a cell of 48 formula units, stress-free: the element X changes", "ZnO with n Cd on cation sites, in a cell of 48 formula units, stress-free: the number n changes", "Wurtzites with 4 Cd on cation sites, in a cell of 48 formula units, stress-free: the host changes"], "method": "Plane-wave PAW DFT in our DFT code, at 0 K, in a neutral periodic cell of 48 formula units, Zn44Cd4O48, with a smooth cutoff centred at 570 eV (510 in HSE06). Structures were searched with the learned potential PET-MAD, and relaxed on the forces of r²SCAN+rVV10. The cations are in one fixed quasi-random arrangement. The cell's a and c are relaxed, and it keeps its hexagonal shape. Values in r²SCAN, PBEsol, LDA and HSE06 are each relaxed again in that functional, on its own lattice. Gaps are between the last filled and the first empty level on four k-points that include Γ, after a search for lower electronic states. Optical permittivities and Born charges are by perturbation theory, on k-points that our DFT code refines. The ions' harmonic response, the stiffness and the Berry phases are by finite differences on a shifted 2×2×2 k-mesh, and in HSE06 on those four points.", "definitions": "Permittivities are relative and at fixed strain, stiffnesses are at fixed field, and piezoelectric constants are the proper ones. All are those of one domain, with no part from moving walls, hopping defects or a change of phase. Axis 3 is c, from a cation to the anion that it bonds along c, and the tensors are averaged about it. d33f = e33/C33 and e31f = e31 − e33·C13/C33 are a clamped film's, kt² = e33²/(e33² + ε₀·ε33·C33), and the sound speed is the longitudinal one at open circuit. The effective polar frequency is that at which one vibration with all the Born charges' strength would give the ions' part of the permittivity. The shifts are means along axis 3, for a field or a strain along it, and linearity is tested only there. Coordinations are Hoppe's effective ones.", "known_errors": ["Mean errors of r²SCAN+rVV10 against measurements at room temperature, with marks that were set beforehand: undoped wurtzites' stiffness, 5% on 15 values (mark 10%); undoped wurtzites' piezoelectric constants, 17% on 6 values (mark 20%); undoped wurtzites' static permittivity, 8% on 5 values (mark 15%); d33 in wurtzite alloys other than AlScN, 57% on 4 values (mark 30%), which misses; their gain in d33, 37% on 6 changes with doping (mark 50%); wurtzites' optical permittivity, 12% on 11 values (mark 10%) and 37% on 5 changes with doping (mark 50%), which misses.", "For ZnO and its alloys alone, the sizes were off by these amounts: static permittivity +12 to +18% (2 values); constants e +9 to +43% (3 values); constants d +71 to +122% (2 values); stiffness −19 to +14% (5 values); optical permittivity +13 to +20% (7 values).", "Most alloys' measured values are films' or resonators', and laboratories differ by up to about half, so that error may not all be the method's. Strained films, GaN's piezoelectric constants and hosts other than AlN, GaN and ZnO weren't checked against measurements.", "Against denser k-meshes, in three alloys, the semilocal permittivities, stiffnesses and e33 moved by 0.2% at most, and the shears' e by under 2%.", "In 8 polar cells VASP, along our DFT code's patterns of shifts, differed on average by 12.6% in the ions' part of ε33, 1.2% in e33 and 0.3% in C33.", "In 12 nitride alloys, the standard deviation between two or three quasi-random arrangements was 0 to 8% in e33, 1 to 12% in d33f and 0 to 5% in ε33."], "doubts": ["Some of these results are doubtful; see the notes after them."], "phases": {"wurtzite": {"static_permittivity_33": {"r²SCAN+rVV10": 9.86, "r²SCAN": 9.99, "PBEsol": 11.4, "LDA": 10.62, "HSE06": 9.27}, "static_permittivity_11": {"r²SCAN+rVV10": 9.04, "r²SCAN": 9.11, "PBEsol": 10.58, "LDA": 9.91, "HSE06": 8.3}, "optical_permittivity_33": {"r²SCAN+rVV10": 4.64, "r²SCAN": 4.58, "PBEsol": 5.68, "LDA": 5.45, "HSE06": 3.86}, "optical_permittivity_11": {"r²SCAN+rVV10": 4.59, "r²SCAN": 4.52, "PBEsol": 5.68, "LDA": 5.44, "HSE06": 3.81}, "e33_C_per_m2": {"r²SCAN+rVV10": 1.37, "r²SCAN": 1.3, "PBEsol": 1.28, "LDA": 1.35, "HSE06": 1.19}, "e31_C_per_m2": {"r²SCAN+rVV10": -0.68, "r²SCAN": -0.64, "PBEsol": -0.65, "LDA": -0.69, "HSE06": -0.57}, "e15_C_per_m2": {"r²SCAN+rVV10": -0.54, "r²SCAN": -0.5, "PBEsol": -0.5, "LDA": -0.54, "HSE06": -0.44}, "d33_pm_per_V": {"r²SCAN+rVV10": 14.5, "r²SCAN": 13.3, "PBEsol": 13.3, "LDA": 13.2, "HSE06": 11.1}, "d31_pm_per_V": {"r²SCAN+rVV10": -7.1, "r²SCAN": -6.5, "PBEsol": -6.6, "LDA": -6.6, "HSE06": -5.3}, "d15_pm_per_V": {"r²SCAN+rVV10": -15.7, "r²SCAN": -14.1, "PBEsol": -14.9, "LDA": -15.4, "HSE06": -10.9}, "d33f_pm_per_V": {"r²SCAN+rVV10": 6.55, "r²SCAN": 6.28, "PBEsol": 6.27, "LDA": 6.02, "HSE06": 5.75}, "e31f_C_per_m2": {"r²SCAN+rVV10": -1.44, "r²SCAN": -1.34, "PBEsol": -1.33, "LDA": -1.43, "HSE06": -1.17}, "thickness_coupling_kt2_percent": {"r²SCAN+rVV10": 9.3, "r²SCAN": 8.5, "PBEsol": 7.4, "LDA": 8.0, "HSE06": 7.7}, "C33_GPa": {"r²SCAN+rVV10": 209, "r²SCAN": 208, "PBEsol": 204, "LDA": 225, "HSE06": 207}, "C11_GPa": {"r²SCAN+rVV10": 202, "r²SCAN": 201, "PBEsol": 194, "LDA": 212, "HSE06": 204}, "C12_GPa": {"r²SCAN+rVV10": 131, "r²SCAN": 126, "PBEsol": 121, "LDA": 136, "HSE06": 118}, "C13_GPa": {"r²SCAN+rVV10": 117, "r²SCAN": 112, "PBEsol": 108, "LDA": 122, "HSE06": 103}, "C44_GPa": {"r²SCAN+rVV10": 34, "r²SCAN": 36, "PBEsol": 34, "LDA": 35, "HSE06": 40}, "sound_speed_along_c_km_per_s": {"r²SCAN+rVV10": 6.25, "r²SCAN": 6.23, "PBEsol": 6.13, "LDA": 6.34, "HSE06": 6.23}, "gap_eV": {"r²SCAN+rVV10": 1.04, "r²SCAN": 1.09, "PBEsol": 0.56, "LDA": 0.64, "HSE06": 2.33}, "lattice_constants_A": {"r²SCAN+rVV10": [3.257, 5.233], "r²SCAN": [3.267, 5.249], "PBEsol": [3.259, 5.251], "LDA": [3.218, 5.19], "HSE06": [3.28, 5.259]}, "what_explains_them_in_r²SCAN+rVV10": {"c_over_a": 1.607, "mean_u": 0.3804, "least_and_most_buckling_of_a_column_A": [0.53, 0.66], "volume_per_cation_site_A3": 24.03, "density_g_per_cm3": 5.894, "by_element": {"Zn": {"coordination": 4.0, "bond_A": 1.969, "bader_charge_e": 1.29, "born_charge_11_33_e": [2.1, 2.15], "shift_against_O_pm_per_MV_per_cm": 0.31, "shift_against_O_pm_per_percent_of_strain": 1.32}, "Cd": {"coordination": 4.0, "bond_A": 2.166, "bader_charge_e": 1.21, "born_charge_11_33_e": [2.2, 2.25], "shift_against_O_pm_per_MV_per_cm": 0.41, "shift_against_O_pm_per_percent_of_strain": 2.55}, "O": {"coordination": 3.9, "bond_A": 1.978, "bader_charge_e": -1.28, "born_charge_11_33_e": [-2.11, -2.16]}}, "effective_polar_frequency_11_33_per_cm": [398, 375], "ions'_part_of_the_permittivity_33": {"linear": 5.23, "between fields of ±1 MV/cm": 5.22}, "with_the_ions_clamped": {"e33_C_per_m2": -0.68, "C33_GPa": 302}, "ions'_part_of_e33_C_per_m2": {"linear": 2.05, "between strains of ±0.5%": 2.05}}}}, "changes": {"from": "ZnO, stress-free", "the wurtzite phase's static permittivity along c": {"r²SCAN+rVV10": 0.34, "r²SCAN": 0.34, "PBEsol": 0.54, "LDA": 0.51, "HSE06": 0.23, "methods_agree_on_the_sign": "yes"}, "the wurtzite phase's e33, in C/m²": {"r²SCAN+rVV10": 0.04, "r²SCAN": 0.04, "PBEsol": 0.03, "LDA": 0.03, "HSE06": 0.03, "methods_agree_on_the_sign": "yes"}, "the wurtzite phase's d33 with its plane clamped, in pm/V": {"r²SCAN+rVV10": 0.6, "r²SCAN": 0.57, "PBEsol": 0.52, "LDA": 0.51, "HSE06": 0.45, "methods_agree_on_the_sign": "yes"}, "the wurtzite phase's thickness coupling kt², in %": {"r²SCAN+rVV10": 0.7, "r²SCAN": 0.7, "PBEsol": 0.5, "LDA": 0.5, "HSE06": 0.6, "methods_agree_on_the_sign": "yes"}, "the wurtzite phase's C33, in GPa": {"r²SCAN+rVV10": -14, "r²SCAN": -13, "PBEsol": -13, "LDA": -14, "HSE06": -12, "methods_agree_on_the_sign": "yes"}}, "r²SCAN+rVV10_structure_of_the_wurtzite_phase": {"cell_A": [[9.77, 0.0, 0.0], [0.0, 11.281, 0.0], [0.0, 0.0, 10.466]], "fractional_positions": {"Zn": "0.9989 0.0020 0.9999; 0.1653 0.2497 0.9987; 0.0017 0.1673 0.2515; 0.1624 0.4161 0.2455; 0.9956 0.0002 0.5005; 0.1619 0.2510 0.5019; 0.9998 0.1671 0.7494; 0.1616 0.4162 0.7555; 0.9981 0.5009 0.9999; 0.1643 0.7495 0.9997; 0.0019 0.6663 0.2509; 0.1631 0.9157 0.2444; 0.9950 0.4996 0.5013; 0.1609 0.7511 0.5002; 0.0007 0.6651 0.7489; 0.1618 0.9160 0.7551; 0.3325 0.9997 0.0009; 0.5009 0.2463 0.0035; 0.3300 0.1692 0.2465; 0.5021 0.4113 0.2460; 0.5053 0.2459 0.4953; 0.3305 0.1644 0.7537; 0.3306 0.5019 0.0068; 0.4988 0.7510 0.9941; 0.3304 0.6716 0.2474; 0.5004 0.9204 0.2452; 0.5025 0.7527 0.5063; 0.3291 0.6726 0.7534; 0.5021 0.9176 0.7539; 0.6683 0.0006 0.9997; 0.8336 0.2492 0.0002; 0.6695 0.1650 0.2496; 0.8370 0.4118 0.2501; 0.6724 0.9986 0.5003; 0.8337 0.2487 0.4999; 0.6692 0.1618 0.7497; 0.8376 0.4142 0.7512; 0.6697 0.4994 0.9995; 0.8363 0.7521 0.9959; 0.8368 0.9204 0.2496; 0.6747 0.4983 0.5019; 0.8364 0.7513 0.5041; 0.6699 0.6698 0.7505; 0.8356 0.9177 0.7504", "Cd": "0.3324 0.9998 0.4978; 0.5000 0.4130 0.7521; 0.3324 0.5012 0.4909; 0.6668 0.6687 0.2503", "O": "0.0005 0.0040 0.1877; 0.1645 0.2508 0.1868; 0.9990 0.1650 0.4407; 0.1485 0.4107 0.4325; 0.0003 0.0016 0.6897; 0.1670 0.2507 0.6917; 0.9997 0.1674 0.9379; 0.1660 0.4173 0.9446; 0.9976 0.5014 0.1883; 0.1641 0.7498 0.1873; 0.9978 0.6643 0.4402; 0.1495 0.9116 0.4319; 0.9998 0.4996 0.6899; 0.1635 0.7527 0.6894; 0.0003 0.6656 0.9374; 0.1650 0.9167 0.9438; 0.3306 0.0018 0.1917; 0.5012 0.2445 0.1915; 0.3309 0.1828 0.4338; 0.5180 0.4101 0.4359; 0.3311 0.9966 0.7061; 0.4997 0.2317 0.6832; 0.3329 0.1671 0.9426; 0.4980 0.4159 0.9601; 0.3335 0.5009 0.1988; 0.4867 0.7584 0.1806; 0.3336 0.6865 0.4352; 0.5163 0.9117 0.4327; 0.3179 0.5083 0.6985; 0.4995 0.7506 0.6958; 0.3313 0.6665 0.9421; 0.5008 0.9191 0.9423; 0.6692 0.9999 0.1880; 0.8353 0.2469 0.1888; 0.6712 0.1628 0.4384; 0.8348 0.4129 0.4385; 0.6683 0.9964 0.6894; 0.8327 0.2488 0.6896; 0.6672 0.1669 0.9388; 0.8345 0.4149 0.9394; 0.6703 0.4864 0.1863; 0.8487 0.7587 0.1830; 0.6684 0.6663 0.4580; 0.8345 0.9142 0.4384; 0.6815 0.5060 0.6897; 0.8367 0.7523 0.6930; 0.6679 0.6668 0.9418; 0.8340 0.9187 0.9385"}}, "notes_on_the_results": {"doubts": ["In PBEsol the wurtzite phase's gap is under 0.6 eV, where a functional's error in the gap can weigh heavily on the responses."]}, "run_times": ["one phase's search with PET-MAD, and its r²SCAN+rVV10 relaxations in our DFT code, 2 runs (96 atoms): 58 to 135 s each on 8 vCPUs (AMD EPYC).", "r²SCAN+rVV10 relaxations and responses to fields and strains, for 1 phase, in our DFT code (96 atoms): 102 s on one H200.", "the phases relaxed again in r²SCAN, in our DFT code, with steps from PET-MAD (96 atoms): 30 s on 8 vCPUs (AMD EPYC).", "r²SCAN relaxations and responses to fields and strains, for 1 phase, in our DFT code (96 atoms): 75 s on one H200.", "the phases relaxed again in PBEsol, in our DFT code, with steps from PET-MAD (96 atoms): 23 s on 8 vCPUs (AMD EPYC).", "PBEsol relaxations and responses to fields and strains, for 1 phase, in our DFT code (96 atoms): 63 s on one H200.", "the phases relaxed again in LDA, in our DFT code, with steps from PET-MAD (96 atoms): 29 s on 8 vCPUs (AMD EPYC).", "LDA relaxations and responses to fields and strains, for 1 phase, in our DFT code (96 atoms): 54 s on one H200.", "HSE06 relaxations and responses to fields and strains, for 1 phase, in our DFT code (96 atoms): 187 s on one H200."]}